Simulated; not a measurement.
{"series": "Capture at the levels of As_N–Ca_Ga in wurtzite GaN", "what_changes": "the charge", "about": "These values are gathered from the members' own records, and the series may have further members that aren't given here. A pair of members is compared in the methods that have both. The methods disagree on it if two put it in opposite orders, each by more than any stated margin, and it's otherwise too close to tell if one is within that margin. Signs are counted likewise. A percentage is null where the mean size is within the margin. Agreement between methods doesn't show that they're right.", "quantities": [{"quantity": "the level above the valence band, in eV", "methods_and_checks": ["DFT, in supercells of 120 to 224 sites, with the screened hybrid HSE06, r²SCAN with 1/ε∞ of exact exchange (DD-r²SCAN), the middle-range hybrid HISS and plain r²SCAN. Each has its own band edges and its own curves, along the line between the two charges' minima. A small v is a vacancy. HSE06's levels passed their lab check, missing 55 measured ones, mostly in Si, Ge and GaN, by 0.13 eV on average (10% of the gap), while HISS's and r²SCAN's failed it. HSE06's differences within a host missed by 0.14 eV, nearly their own mean size, its only three in oxides were about 0.4 eV too shallow, and no gate oxide or silicon nitride was checked."], "members": [{"member": "(+3/+2)", "note": "Its own record has further notes. In As_N–Ca_Ga(+3), Ca has left its site. In As_N–Ca_Ga(+3), As has left its site. In As_N–Ca_Ga(+2), Ca has left its site. It's outside the gap in r²SCAN.", "HSE06": 0.42, "DD-r²SCAN": 0.47, "HISS": 0.66, "r²SCAN": -0.23}, {"member": "(0/-1)", "note": "Its own record has further notes.", "HSE06": 1.29, "DD-r²SCAN": 1.52, "HISS": 1.63, "r²SCAN": 0.82}], "agreement": {"margin": 0.03, "all methods": {"on_each_pair's_order": {"disagree": 0}}, "DD-r²SCAN against HSE06": {"on_each_member's_sign": {"disagree": 0}, "on_each_pair's_order": {"disagree": 0}, "mean_difference": 0.14, "mean_absolute_difference_as_percent_of_the_mean_size": 16.4, "mean_absolute_difference_in_changes_between_members_as_percent_of_their_mean_size": 20.7}, "HISS against HSE06": {"on_each_member's_sign": {"disagree": 0}, "on_each_pair's_order": {"disagree": 0}, "mean_difference": 0.29, "mean_absolute_difference_as_percent_of_the_mean_size": 33.9, "mean_absolute_difference_in_changes_between_members_as_percent_of_their_mean_size": 11.5}, "r²SCAN against HSE06": {"on_each_pair's_order": {"disagree": 0}, "mean_difference": -0.56, "mean_absolute_difference_as_percent_of_the_mean_size": 65.5, "mean_absolute_difference_in_changes_between_members_as_percent_of_their_mean_size": 20.7}}}, {"quantity": "the mean of the two charges' relaxation energies, in eV", "methods_and_checks": ["DFT, in supercells of 120 to 224 sites, with the screened hybrid HSE06, r²SCAN with 1/ε∞ of exact exchange (DD-r²SCAN), the middle-range hybrid HISS and plain r²SCAN. Each has its own band edges and its own curves, along the line between the two charges' minima. A small v is a vacancy. These missed their lab check: 20 in HSE06, mostly in GaN, were too large by 0.17 eV on average (53% of their mean), as an offset and not a factor, though changes within a host were good to 28%."], "members": [{"member": "(+3/+2)", "note": "Its own record has further notes. In As_N–Ca_Ga(+3), Ca has left its site. In As_N–Ca_Ga(+3), As has left its site. In As_N–Ca_Ga(+2), Ca has left its site.", "HSE06": 1.27, "DD-r²SCAN": 1.29, "HISS": 1.52, "r²SCAN": 0.98}, {"member": "(0/-1)", "note": "Its own record has further notes.", "HSE06": 0.54, "DD-r²SCAN": 0.56, "HISS": 0.6, "r²SCAN": 0.46}], "agreement": {"margin": 0.03, "all methods": {"on_each_member's_sign": {"disagree": 0}, "on_each_pair's_order": {"disagree": 0}}, "DD-r²SCAN against HSE06": {"on_each_member's_sign": {"disagree": 0}, "on_each_pair's_order": {"disagree": 0}, "mean_difference": 0.02, "mean_absolute_difference_as_percent_of_the_mean_size": 2.2, "mean_absolute_difference_in_changes_between_members_as_percent_of_their_mean_size": 0.0}, "HISS against HSE06": {"on_each_member's_sign": {"disagree": 0}, "on_each_pair's_order": {"disagree": 0}, "mean_difference": 0.155, "mean_absolute_difference_as_percent_of_the_mean_size": 17.1, "mean_absolute_difference_in_changes_between_members_as_percent_of_their_mean_size": 26.0}, "r²SCAN against HSE06": {"on_each_member's_sign": {"disagree": 0}, "on_each_pair's_order": {"disagree": 0}, "mean_difference": -0.185, "mean_absolute_difference_as_percent_of_the_mean_size": 20.4, "mean_absolute_difference_in_changes_between_members_as_percent_of_their_mean_size": 28.8}}}, {"quantity": "the classical barrier to capturing an electron, in eV, where the level is in the gap and the curves give one under 2.5", "methods_and_checks": ["DFT, in supercells of 120 to 224 sites, with the screened hybrid HSE06, r²SCAN with 1/ε∞ of exact exchange (DD-r²SCAN), the middle-range hybrid HISS and plain r²SCAN. Each has its own band edges and its own curves, along the line between the two charges' minima. A small v is a vacancy. These missed their lab check: half of 16 in HSE06 were 0.12 to 2.3 eV where the measured activation energy is under 0.09, so a high one doesn't show that the real capture is slow."], "members": [{"member": "(+3/+2)", "note": "Its own record has further notes. In As_N–Ca_Ga(+3), Ca has left its site. In As_N–Ca_Ga(+3), As has left its site. In As_N–Ca_Ga(+2), Ca has left its site. HSE06's, DD-r²SCAN's and HISS's rest on an extended curve."}, {"member": "(0/-1)", "note": "Its own record has further notes."}]}, {"quantity": "the classical barrier to capturing a hole, in eV, where the level is in the gap and the curves give one under 2.5", "methods_and_checks": ["DFT, in supercells of 120 to 224 sites, with the screened hybrid HSE06, r²SCAN with 1/ε∞ of exact exchange (DD-r²SCAN), the middle-range hybrid HISS and plain r²SCAN. Each has its own band edges and its own curves, along the line between the two charges' minima. A small v is a vacancy. These missed their lab check: half of 16 in HSE06 were 0.12 to 2.3 eV where the measured activation energy is under 0.09, so a high one doesn't show that the real capture is slow."], "members": [{"member": "(+3/+2)", "note": "Its own record has further notes. In As_N–Ca_Ga(+3), Ca has left its site. In As_N–Ca_Ga(+3), As has left its site. In As_N–Ca_Ga(+2), Ca has left its site.", "DD-r²SCAN": 0.06, "HISS": 0.06}, {"member": "(0/-1)", "note": "Its own record has further notes. HSE06's, DD-r²SCAN's, HISS's and r²SCAN's rest on an extended curve."}]}]}